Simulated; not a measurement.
{"formula": "Cu4ZrS4", "space_group": "I-42m", "property": "large polarons", "method": {"name": "r²SCAN, by Fröhlich's model and Feynman's solution of it, from the band masses, the Born charges and the vibrations at Γ", "program": "dft", "known_error": "In our tests on six simple semiconductors and halides, the electrons' coupling lay within 20% of the value that follows from measurements in five (listed by Devreese, arXiv:cond-mat/0004497) and was half of it in CuCl (whose measured phonon we took from memory), and holes, edges of d or f bands and compounds of Pb, Bi or Po weren't tested."}, "notes": ["Masses are in electron masses, at the polar phonons' energy from each band edge, and α is the Fröhlich coupling. The model leaves out short-range forces, which can trap a carrier whatever its α.", "Here k is in the reciprocal vectors of the cell that is given.", "The remaining notes are on the crystal's structure and ground state.", "r²SCAN puts Cu's and Ag's filled d levels too high, so such a compound's gap is typically 0.6 to 1.1 eV too narrow, and can close."], "caution": "Some of these results are doubtful; see the notes after them.", "values": {"electron_frohlich_coupling": null, "electron_polaron_binding_meV": null, "electron_polaron_mass_m_e": null, "hole_frohlich_coupling": null, "hole_polaron_binding_meV": null, "hole_polaron_mass_m_e": null, "mean_longitudinal_polar_phonon_meV": 26}, "structure": {"cell": {"a": 5.545, "c": 10.742}, "sites": [["Cu", "4c", 0, 0.5, 0], ["Cu", "4e", 0, 0, 0.2608], ["Zr", "2a", 0, 0, 0], ["S", "8i", 0.2486, 0.2486, 0.3719]], "relaxed_in": "r²SCAN", "starting_structure": "a calculated one, made by putting other elements into a structure from the Materials Project or the Crystallography Open Database and relaxing it with the learned potential PET-OMat"}, "ground_state": {"method": "r²SCAN", "program": "dft", "energy_above_hull_meV_per_atom": 59, "magnetic_order": "none"}, "notes_on_the_results": {"notes": ["ε∞ is 8.10 and ε₀ is 9.71, and 1/ε∞ − 1/ε₀, as a mean over directions, is 0.0205. The longitudinal polar modes that screen most lie between 7 and 54 meV. One mean stands for them only roughly.", "Electrons, at the zone-boundary point k = (0, 0, 1): the conductivity mass is 0.83, and α uses ⟨√m⟩² = 1.1. Summed over the polar modes, α is 0.51, and with a mean phonon of 26 meV the length √(ħ/2mω) is 11.7 Å. The polaron is bound by 13.3 meV, and its mass is 0.94. With the band's anisotropy, the coupling is taken to add to the polaron's mass as α = 0.67 would in a round band. By direction and band, the masses run from about 0.56 to 7.6 or more, so one mass stands for them only roughly. None of these numbers for the electrons counts as a value, since in r²SCAN another valley at a point near k = (0, 0, 0.52), or a flat stretch of the band, lies within 0.05 eV of their edge, and the model leaves that out.", "Holes, at a point near k = (0.05, 0, 0): the conductivity mass is 3.7, and α uses ⟨√m⟩² = 3.7, over 2 bands. Summed over the polar modes, α is 0.95, and with a mean phonon of 26 meV the length √(ħ/2mω) is 6.4 Å. The polaron is bound by 24.8 meV, and its mass is 4.4. By direction and band, the masses run from about 1.5 to 6.7 or more, so one mass stands for them only roughly. None of these numbers for the holes counts as a value, since in r²SCAN another valley at a point near k = (0.41, 0.41, 0), or a flat stretch of the band, lies within 0.05 eV of their edge, and the model leaves that out."]}, "run_times": {"this_property": ["r²SCAN DFPT Γ-point phonons, permittivity and Born charges with their ground state (9 atoms, 5×5×5 k-mesh, further k-points of its own for the field's response): 61 s on 16 vCPUs (Intel Xeon).", "r²SCAN single point with band energies, 7 runs (9 atoms, 75 k-points): from 8 s (bands at 5 k-points) to 38 s (bands at 92 k-points) on 4 vCPUs (Intel Xeon), summing to 1.9 min.", "Together these used 24 vCPU-minutes."]}}